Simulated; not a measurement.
{"formula": "Rb2PuSe3", "space_group": "C2/m", "property": "orbital make-up of the electronic states", "method": {"name": "r²SCAN+rVV10, with Löwdin's projections of the states", "program": "our DFT code", "known_error": "In our tests on 61 crystals, our DFT code and VASP agreed within 0.05 eV on a centre and 1 point on a share nine times in ten, but another choice of orbitals often changes a share by 10 to 60% of itself, and typically moves a centre by 0.1 eV, or by 0.3 for an early metal's d and 0.7 for a metal's p."}, "notes": ["Our DFT code projects the states on free atoms' orbitals, made orthogonal by Löwdin's method, and our own script averages over energy, so counts and shares are approximate.", "A shell's centre is the mean energy of the middle 80% of its filled states, over all its element's atoms, and its marks are the means around their 10% and 90% points. Its count includes its share of the bonds, so a formally empty shell has one too.", "Energies are from the valence-band top, and states are counted down to −12 eV, or −17 for Rb 4p, Pu 6d and Se 4p. A shell may have gaps between its marks, so its centre is a mean and needn't be a level. Weight in a distant band can pull a mark far out, and the centre too.", "In reality the 5f states of Pu are much changed by spin–orbit coupling and by correlation, which are left out, so their figures are only a rough guide.", "The shares of the highest filled and the lowest empty state are means over any states that are degenerate with them. Those within 0.3 eV can differ, since a flatter band nearby can outweigh that state.", "The rest of the states lies in shells that aren't named, such as most elements' outer s, or in no orbital, as between the atoms. Most metals' empty p shells aren't projected on, so their neighbours' counts and shares take in part of that weight.", "The d shell of Pu is wide enough to take in part of the neighbours' states, so its weight in the filled states can be too high.", "These states are calculated without spin–orbit coupling, which would split Rb 4p and Se 4p, and could mix or swap the make-up of the band edges.", "The remaining notes are on the crystal's structure and ground state.", "A partly filled 5f shell has several states in r²SCAN, and a calculation can end in one that is up to 0.1 eV per atom above the lowest, with another gap and another ranking of the magnetic orders.", "r²SCAN puts the filled 5f levels of plutonium too high and the empty ones too low, so the real gap may be much wider than r²SCAN's.", "The ground state's two gaps alone don't show whether spin–orbit coupling has inverted the bands.", "With spin–orbit coupling a gap in r²SCAN+rVV10 is usually too narrow, unless the bands are inverted, so it needn't be nearer the real one than the gap without.", "r²SCAN+rVV10 can choose the wrong magnetic order, or give one to a crystal that really has none."], "caution": "The crystal's structure or ground state is in some doubt; see the notes after the results.", "structure": {"cell": {"a": 7.612, "b": 13.293, "c": 8.248, "beta": 108.5}, "sites": [["Rb", "2a", 0, 0, 0], ["Rb", "2d", 0, 0.5, 0.5], ["Rb", "4g", 0, 0.3498, 0], ["Pu", "4h", 0, 0.168, 0.5], ["Se", "4i", 0.1873, 0, 0.6964], ["Se", "8j", 0.2404, 0.191, 0.2964]], "relaxed_in": "r²SCAN+rVV10", "starting_structure": "a calculated one from the Alexandria database"}, "values": {"filled_shells": {"Rb 4p": {"electrons_per_atom": 6.0, "centre_eV": -10.41, "lower_mark_eV": -11.0, "upper_mark_eV": -9.8}, "Pu 6d": {"electrons_per_atom": 2.3, "centre_eV": null, "lower_mark_eV": null, "upper_mark_eV": -1.1}, "Pu 5f": {"electrons_per_atom": 5.1, "centre_eV": -1.22, "lower_mark_eV": -1.8, "upper_mark_eV": -0.3}, "Se 4p": {"electrons_per_atom": 4.7, "centre_eV": -1.36, "lower_mark_eV": -2.5, "upper_mark_eV": -0.5}}, "shares_within_0.3_eV_of_the_valence_band_top_percent": {"Se 4p": 52, "Pu 5f": 43, "Pu 6d": 1, "the rest": 3}, "shares_within_0.3_eV_of_the_conduction_band_bottom_percent": {"Pu 5f": 85, "Se 4p": 12, "Pu 6d": 2, "the rest": 2}, "shares_of_the_highest_filled_state_percent": {"Se 4p": 69, "Pu 5f": 25, "Pu 6d": 2, "the rest": 4}, "shares_of_the_lowest_empty_state_percent": {"Pu 5f": 97, "Se 4p": 2, "the rest": 1}, "other_spins_edge_below_the_valence_band_top_eV": 0.37, "other_spins_edge_above_the_conduction_band_bottom_eV": 1.49, "top_and_bottom_have_opposite_spins": false}, "ground_state": {"method": "r²SCAN+rVV10", "program": "our DFT code", "energy_above_hull_meV_per_atom": 6, "magnetic_order": "ferromagnetic", "kind_of_order_is_decided_in_this_method": false}, "notes_on_the_results": {"notes": ["Part of Pu 6d lies far down, among the s bands, which pull its lower mark down to −11.7 eV, and can pull its centre too, which comes out at −3.53 eV, so neither is given as a value.", "The highest energy at which Rb 4p holds most of the states is −9.67 eV, and the next band begins 6.70 eV above that.", "The remaining notes are on the crystal's structure and ground state.", "The ground state's moments on plutonium are the spins alone, without the orbital moments that spin–orbit coupling brings. The real moments on plutonium, and their order, may be quite different, or they may vanish.", "The magnetic order is undecided, since the states that were compared may fill their orbitals differently."]}, "run_times": {"this_property": ["Our DFT code, r²SCAN+rVV10 single point with density of states (12 atoms, 100 k-points, 567-point k-mesh for the density of states, spin-polarised): 7.1 min on 16 vCPUs (Intel Xeon)."]}}